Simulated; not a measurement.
{"formula": "NiPtCuGa", "space_group": "F-43m", "property": "plasma frequency and Fermi velocity", "method": {"name": "r²SCAN", "program": "The DFT code and BoltzTraP2 26.3.1", "known_error": "In our tests on 28 metals, its plasma frequencies missed the measured ones by 13% in the median and were mostly too high, most of all in the magnets Fe and FeSn, at 1.7 and 2.6 times the measured."}, "notes": ["BoltzTraP2 interpolated the bands from 145 irreducible k-points. The sums over the Fermi surface are at 300 K, without spin–orbit coupling. The plasma frequency is Drude's, unscreened. All electrons are taken to have one mean free path λ, which isn't calculated. Correlations that make electrons heavier are left out.", "These are the figures of the magnetic order that is given, and can change much with that order."], "caution": "The crystal's structure or ground state is in some doubt; see the notes after the results.", "values": {"plasma_frequency_eV": 6.35, "rms_fermi_velocity_1e5_m_per_s": 6.09, "resistivity_times_mean_free_path_1e-16_ohm_m2": 8.38, "spin_polarisation_of_current_percent": 16}, "structure": {"cell": {"a": 5.89}, "sites": [["Ni", "4a", 0, 0, 0], ["Pt", "4b", 0.5, 0.5, 0.5], ["Cu", "4c", 0.25, 0.25, 0.25], ["Ga", "4d", 0.75, 0.75, 0.75]], "relaxed_in": "r²SCAN", "starting_structure": "a calculated one from the Open Quantum Materials Database"}, "ground_state": {"method": "r²SCAN", "program": "dft", "energy_above_hull_meV_per_atom": 36, "magnetic_order": "ferromagnetic", "kind_of_order_is_decided_in_this_method": false}, "notes_on_the_results": {"notes": ["The mean plasma frequency is 4.83 eV for the majority spin and 4.12 eV for the minority spin, which add in squares. In these sums the two spins have 0.23 and 0.30 states per eV and atom, with root-mean-square velocities of 6.97 and 5.29 × 10⁵ m/s. With one relaxation time, the current's spin polarisation is 16%, in favour of the majority spin.", "The remaining notes are on the crystal's structure and ground state.", "Another structure of this formula, one from Alexandria in space group Pmmm, lies 36 meV per atom below the crystal.", "The magnetic order is undecided, since the lowest states are too close to rank with confidence. DFT often gives a metal weak moments that the real one lacks, so this one's may not be real."]}, "run_times": {"this_property": ["r²SCAN single point with band energies, 3 runs (4 atoms, 16×16×16 k-mesh, spin-polarised): from 19 s (bands at 56 k-points) to 32 s (bands at 320 k-points) on 4 vCPUs (AMD EPYC), summing to 73 s.", "BoltzTraP2, band interpolation and Boltzmann transport, 2 runs (4 atoms, 6 bands): 9 s (145 irreducible k-points) and 10 s (56 irreducible k-points) on 4 vCPUs (AMD EPYC).", "Together these used 6.1 vCPU-minutes."]}}